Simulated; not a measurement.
{"step": "WOCl4* + H* → WOCl3* + HCl*", "face": "W(110)", "about": "Part of a network of reactions for the thermal atomic layer deposition of W on itself. The slab was cut from the crystal at rev-vdW-DF2's lattice (a = 3.172 Å), and is 6.7 Å thick, with its lowest 50% of atoms held. In rev-vdW-DF2's tests of this slab with Cl, CO and an adatom, a finer k-mesh than the energies' moved an energy of adsorption by up to 0.04 eV (2.1%), a wider cell (where the site was the same) by 0.010 eV (0.5%), and more held layers by 0.02 eV (0.8%), where the percentages are of those energies' mean size.", "method": "Plane-wave PAW DFT in our DFT code. rev-vdW-DF2 made the structures and vibrations, from starts that learned potentials proposed, and r²SCAN+rVV10, optB88-vdW and RPBE are single points on those structures. optB88-vdW is close kin to rev-vdW-DF2, so their agreement shows little, and RPBE has no dispersion, so it binds large fragments too weakly. A star marks what is adsorbed. Each fragment is alone in its cell on a clean face, where a film that grows is crowded and rough. Energies are electronic, with no zero-point energy unless they say so. The slab is W64, with its lowest 32 atoms held, in a cell of 1.14 nm² by 25 Å, with a dipole correction. Its k-mesh is 3×3 for structures and 3×3 for energies, which are extrapolated from a Gaussian smearing of 0.2 eV. Each energy had a search for lower electronic states. rev-vdW-DF2's also tested for a magnet, and the other methods have spin only where it found one. Wavenumbers are with the slab held still, so by the reduced mass the stretch of a bond to one of its atoms is too low, by up to about half where that atom is much the lighter. Reactants and products are each at their lowest found, and apart, from runs that aren't among those timed here. For a metal complex that any cycle doses, a whole silane, H2, O2, O3 and N2O, that is only among the forms in which it lands from the gas. Atoms count as bonded within 1.22 times the sum of their covalent radii plus 0.1 Å, and hollows of different stacking aren't told apart.", "search": "The learned potential PET-MAD began 36 scans and 80 guesses with the bonds half made, and refined the lowest. Another learned potential climbed from 32 copies of the lowest tops. A second search began from a low pose of WOCl4* that DFT had relaxed. DFT tried 1 of the lowest paths, and a lower one may exist. Moves between sites and conformers are taken to be faster than the step. One calculator jumped between all these structures, which is the likely cause of any warning on its trajectory's energy.", "known_errors": ["Against 15 barriers of small molecules on Ru, Rh, Ir and NiAl, derived from measurements (three are those of functionals that match molecular beams, one of them RPBE), the mean absolute error was 0.41 eV (46% of the mean size) in rev-vdW-DF2, 0.50 (55%) in r²SCAN+rVV10, 0.35 (39%) in optB88-vdW and 0.16 (18%) in RPBE. On average rev-vdW-DF2 put the 7 from the gas 0.56 eV (77%) too low, the 5 splittings on the surface 0.29 eV (31%) too low and the 3 recombinations 0.28 eV (22%) too high. In rev-vdW-DF2, 29 differences between them of over 0.2 eV (0.87 on average) were 58% off, and 86% had the right sign. So rev-vdW-DF2 missed our pass mark (0.2 eV and 25%, with differences under 50% off and 85% right in sign). RPBE met it. Trends between faces are barely tested. No measured case had a halogen, a precursor or a large ligand, or was on Mo or a silicide.", "In all 26 whole reactions that were checked against tabulated enthalpies (of metal halides, carbonyls and RuO₄), all four methods put the way from the gaseous precursor to the film too far uphill, by a mean 1.6 to 1.9 eV a molecule (47% to 57% of the mean size). Their spread doesn't show this error, and how it's shared among the steps is unknown.", "A random 162 steps were searched again on PET-MAD alone, about three times as hard and from another seed. In rev-vdW-DF2 its top was over 0.1 eV lower (about 14% of a typical barrier) in 24, and that much higher in 11. Only 10 of the lower ones were converged saddles that lead to the products, and those were at most 0.5 eV lower.", "As a test of the program alone, VASP made r²SCAN+rVV10 single points on the same structures for 1099 steps of smaller fragments without spin. Its barriers differed from our DFT code's by a mean 0.004 eV (0.6% of their mean size), and by at most 0.03."], "outcome": "On the lowest proposed path DFT couldn't converge this step's saddle, so the barrier is only an estimate, which may be too high or too low. The top is no stationary point: DFT relaxed it with its reacting coordinates held where PET-MAD's path was highest, and with springs on any other bond within the adsorbate that was about to part. Its distances from the slab were held too, as a first relaxation slid away from that point or was otherwise unsound. ", "reaction_energy_eV": {"rev-vdW-DF2": 1.15, "r²SCAN+rVV10": 1.36, "optB88-vdW": 1.1, "RPBE": 0.78, "range": "0.58 eV, 53% of their mean size (0.26 eV without RPBE)", "signs": "agree"}, "in_rev-vdW-DF2": {"apart": {"WOCl4*": "W to 4 W; Cl to 1 W (×3); O to 3 W", "H*": "H to 3 W", "WOCl3*": "W to 4 W; Cl to 1 W (×2); O to 1 W", "HCl*": "Cl to 1 W"}, "at_the_top": {"bonds_to_the_slab_Å": {"W1–W(s)": [2.53, 2.65, 2.71, 3.2], "Cl3–W(s)": [2.46, 2.89], "Cl4–W(s)": [2.5], "O6–W(s)": [2.09, 2.38]}, "own_bonds_Å": {"W1–Cl3": 2.85, "W1–Cl4": 2.48, "W1–Cl5": 2.36, "W1–O6": 2.02, "Cl2–H7": 1.3}, "bader_charge_e": -1.82, "bader_charges_e": {"W1": 1.0, "Cl2": -0.37, "Cl3": -0.56, "Cl4": -0.55, "Cl5": -0.56, "O6": -1.12, "H7": 0.34}, "work_function_eV": {"clean": 5.02, "with_it": 5.11}, "d_band_centre_of_the_bonded_atoms_when_clean_eV": 0.0, "largest_move_of_a_slab_atom_Å": 0.11, "wavenumbers_cm-1": "108i 85i 52i 27i 38 71 85 99 113 143 158 181 195 233 244 249 264 324 472 495 2526", "structure_Å": "W1 0.00 0.00 1.97; Cl2 4.17 -0.32 2.84; Cl3 -2.58 1.16 2.32; Cl4 -1.46 -1.96 2.43; Cl5 1.08 -0.16 4.06; O6 0.08 1.94 1.39; H7 2.94 -0.34 3.24; W(s) -0.73 -1.69 0.06; W(s) -1.64 0.99 0.05; W(s) 1.99 -1.65 0.08; W(s) 1.23 0.93 -0.03; W(s) -4.34 0.97 0.03; W(s) 0.21 3.52 0.07"}}, "run_times": ["a search for a fragment's poses with the learned potential PET-MAD (70 atoms): 774 s on 16 vCPUs (AMD EPYC).", "a search for a step's saddles with the learned potential PET-MAD, 2 runs (71 atoms): 857 to 1,814 s each on 16 vCPUs (AMD EPYC).", "rev-vdW-DF2 search for a saddle and its ends in our DFT code, with the learned potential PET-MAD choosing the steps (71 atoms): 5,232 s on 16 vCPUs (Intel Xeon).", "rev-vdW-DF2 relaxation of a slab in our DFT code (64 atoms): 78 s on 16 vCPUs (Intel Xeon).", "rev-vdW-DF2 single point on a slab in our DFT code, with a search for lower electronic states, 3 runs (64 to 71 atoms): 122 to 1,026 s each on 16 vCPUs (AMD EPYC, Intel Xeon).", "r²SCAN+rVV10 single point on a slab in our DFT code, with a search for lower electronic states, 2 runs (64 to 71 atoms): 151 to 292 s each on 16 vCPUs (AMD EPYC, Intel Xeon).", "optB88-vdW single point on a slab in our DFT code, with a search for lower electronic states, 2 runs (64 to 71 atoms): 45 to 111 s each on 16 vCPUs (AMD EPYC, Intel Xeon).", "RPBE single point on a slab in our DFT code, with a search for lower electronic states, 2 runs (64 to 71 atoms): 29 to 148 s each on 16 vCPUs (AMD EPYC, Intel Xeon).", "searches for saddles and their ends with a learned potential, and not DFT (71 atoms): 27 s on one shared H100.", "rev-vdW-DF2 relaxation of a held top in our DFT code, with the learned potential PET-MAD choosing the steps (71 atoms): 517 s on 16 vCPUs (Intel Xeon).", "rev-vdW-DF2 force constants of an adsorbate by finite differences in our DFT code, 2 runs (71 atoms): 752 to 1,082 s each on 16 vCPUs (AMD EPYC, Intel Xeon)."]}